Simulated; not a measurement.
{"formula": "MgSn2O3", "space_group": "Pnma", "property": "self-trapping of a carrier as a small polaron", "of": {"carrier": "hole"}, "method": {"name": "r²SCAN supercell at one k-point, searched from several distortions in PBEsol, with the carrier's self-interaction avoided by taking its energy from an orbital of the distorted, neutral cell and its forces from a run with a twentieth of it", "program": "VASP 6.6.1, with our DFT code for the permittivities", "known_error": "In 34 cases in oxides and halides, of which only three were free holes, it agreed with measurement on whether a carrier traps itself."}, "notes": ["A starting distortion around a single atom was calculated for Sn and O, and for no other element. A lower state may have been missed, since the starting structures covered two of the three sites of O.", "Only a few of the crystal's bonds and sites were distorted, so a trap elsewhere isn't ruled out.", "The values leave out spin–orbit coupling.", "The remaining notes are on the crystal's structure and ground state.", "The gap in r²SCAN is typically 20 to 30% too narrow, by our tests."], "values": {"trapping_energy_eV": 0.0}, "structure": {"cell": {"a": 6.298, "b": 3.62, "c": 16.485}, "sites": [["Mg", "4c", 0.2205, 0.25, 0.1681], ["Sn", "4c", 0.2677, 0.25, 0.5037], ["Sn", "4c", 0.3571, 0.25, 0.8326], ["O", "4c", 0.0409, 0.25, 0.2675], ["O", "4c", 0.088, 0.25, 0.0513], ["O", "4c", 0.1771, 0.25, 0.6346]], "relaxed_in": "r²SCAN", "starting_structure": "a calculated one from the Open Quantum Materials Database"}, "ground_state": {"method": "r²SCAN", "program": "our DFT code", "energy_above_hull_meV_per_atom": 101, "magnetic_order": "none"}, "notes_on_the_results": {"notes": ["The supercell has 96 atoms, and its images lie 9.6 Å apart. In that cell, at one mean-value k-point, away from Γ, VASP relaxed seven starting distortions with PBEsol, in which none bound the hole, and then the likeliest of them with r²SCAN. In r²SCAN, at that k-point, the undistorted cell's highest filled orbital is 57% on Sn and 43% on O, counting only what lies within spheres about the atoms.", "No self-trapped hole was found. From the likeliest starting structure it spread too far to count as localised in both functionals, even when the forces that it exerts on the atoms were artificially increased. So the trapping energy is given as 0. A large polaron, wider than the cell, isn't ruled out."]}, "run_times": {"this_property": ["Our DFT code, r²SCAN single point (24 atoms, 30 k-points): 14 s on 4 vCPUs (AMD EPYC).", "Our DFT code, r²SCAN DFPT Γ-point phonons, permittivity and Born charges with their ground state (24 atoms, 48 k-points, 231-point k-mesh for the density and further k-points of its own for the field's response): 4.8 min on 16 vCPUs (AMD EPYC)."]}}